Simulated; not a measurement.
{"material": "amorphous In₅₇Hf₂₅Al₁₈ oxide", "nominal_atomic_percent": {"Al": 6.86, "Hf": 9.52, "In": 21.71, "O": 61.9}, "how_its_cells_were_made": "The learned potential PET-MAD-S 1.6 cooled 6 melts of about 99 atoms (starting temperature 4000 to 4200 K) at 87 to 93 K/ps, with its pressure corrected to DFT's, to 45% of their starting temperature, and then to 300 K in a few ps. VASP, in r²SCAN+rVV10 without spin, then relaxed each glass's atoms and volume at 0 K. Springs kept the hot anions from pairing. So fast a quench leaves more disorder than a real glass has, and the composition may really crystallise or unmix.", "cell": "Number 1 of 6. One cell's values scatter about the glass's.", "atoms_in_the_cell": {"Al": 7, "Hf": 9, "In": 21, "O": 60}, "structure": {"method": "A learned potential's quench, last relaxed in r²SCAN+rVV10 by our DFT code.", "cubic_cell_side_angstrom": 10.772, "positions_angstrom": {"Al": [[8.92, 8.28, 1.43], [7.84, 9.35, 9.57], [6.49, 9.24, 6.91], [1.04, 6.65, 0.84], [1.84, 5.27, 8.91], [4.24, 4.3, 7.96], [10.52, 2.32, 2.86]], "Hf": [[5.72, 9.17, 0.96], [7.94, 3.1, 4.23], [5.7, 1.14, 8.94], [10.32, 3.85, 7.58], [2.69, 10.62, 0.07], [6.77, 5.75, 2.15], [3.42, 9.28, 5.48], [7.44, 4.53, 7.12], [6.95, 3.78, 10.06]], "In": [[5.25, 5.83, 5.24], [3.1, 6.43, 3.1], [4.29, 6.27, 10.74], [2.51, 1.66, 8.05], [8.14, 10.36, 4.05], [0.65, 9.16, 2.67], [0.84, 6.83, 6.09], [1.99, 3.24, 0.24], [0.73, 0.61, 5.61], [10.19, 1.22, 10.11], [9.79, 4.28, 0.25], [8.38, 1.19, 6.96], [2.26, 3.77, 5.19], [7.34, 1.35, 1.42], [0.07, 8.43, 9.34], [4.63, 3.38, 2.2], [3.43, 8.22, 8.45], [2.9, 0.77, 3.1], [5.17, 1.85, 5.48], [9.78, 5.79, 3.48], [8.65, 7.52, 6.35]], "O": [[6.61, 0.15, 7.39], [3.52, 6.05, 8.74], [1.5, 1.36, 9.93], [1.17, 2.64, 6.57], [7.56, 8.5, 8.09], [3.28, 2.08, 1.36], [0.5, 4.07, 9.56], [4.08, 10.2, 1.48], [7.15, 1.29, 4.98], [10.01, 1.84, 8.15], [4.48, 2.37, 7.46], [1.13, 5.16, 7.29], [9.57, 0.05, 5.64], [10.37, 7.96, 7.44], [1.11, 1.8, 3.86], [3.86, 0.5, 9.31], [6.77, 6.35, 6.48], [10.74, 5.51, 1.62], [5.47, 7.3, 1.7], [6.53, 10.43, 10.12], [9.42, 9.52, 2.59], [1.18, 6.62, 9.85], [2.39, 0.08, 6.7], [4.86, 5.24, 3.24], [1.37, 0.01, 1.59], [6.59, 2.91, 2.63], [3.73, 2.69, 4.09], [7.06, 2.54, 8.28], [4.1, 7.57, 4.55], [8.3, 7.02, 2.43], [9.45, 10.08, 9.67], [5.46, 4.7, 0.63], [4.35, 0.11, 4.58], [1.78, 9.82, 4.27], [6.31, 3.72, 5.59], [5.89, 2.18, 10.69], [2.63, 5.33, 0.99], [5.86, 4.73, 8.59], [7.92, 4.93, 0.7], [6.82, 10.32, 2.26], [10.5, 8.01, 0.67], [0.16, 2.67, 1.18], [2.34, 8.05, 6.71], [1.96, 9.25, 9.63], [8.55, 2.34, 0.03], [1.95, 7.68, 1.98], [8.93, 1.52, 2.99], [7.66, 8.38, 0.24], [7.63, 5.11, 3.86], [8.82, 3.12, 6.2], [9.87, 3.74, 3.7], [4.59, 8.26, 10.18], [8.67, 4.41, 8.9], [7.36, 8.94, 5.4], [4.78, 9.0, 7.01], [2.93, 3.7, 9.06], [9.28, 5.44, 6.63], [1.61, 5.55, 4.35], [10.18, 7.41, 4.68], [3.8, 4.77, 6.31]]}}, "density": {"method": "The volume that VASP's r²SCAN+rVV10 gave after the learned potential's quench.", "known_error": "It was 4% from the measured density (root mean square) in 45 oxide glasses and dense films.", "g_per_cm3": 6.86}, "thermal_conductivity": {"method": "Calculated by the harmonic theory of Allen and Feldman, in r²SCAN+rVV10 without spin, by our plane-wave PAW DFT code. That relaxed the cell's atoms again at its volume, to 0.003 eV/Å, and found its force constants by perturbation theory, at 500 eV and Γ. They were interpolated to 4×4×4 wavevectors, with the long-ranged forces of the Born charges. A mode's diffusivity sums its couplings to the others by the heat flux, and we gave that sum's delta function a Gaussian's standard deviation of 1.1 meV, which is four spacings of the lower half of the modes. The modes have Bose–Einstein statistics, and the structure is frozen at every temperature. Anharmonicity, the long free paths of sound waves, any electrons' heat and a film's interfaces are left out.", "known_error": "It usually reads low, and it failed its check on films. For about 55 bulk oxide glasses at room temperature, it gave a median 0.8 of the measured value, and 0.65 to 1.1 for eight in ten. About a quarter of those were measured as diffusivities, which we multiplied by our own heat capacities. For 19 oxide and nitride films the median was 0.8 too, but that range was 0.5 to 1.6, and it predicted the changes between one laboratory's films no better than assuming none. In–Zn and In–Ga–Zn oxides read 0.45 to 0.75, and no oxide of Hf or Zr could be checked. Other temperatures are nearly unchecked, and the cold values can be much lower still, as Si₃N₄'s was at 100 K.", "at_300_k_w_per_m_k": 0.754, "along_x_y_and_z_at_300_k_w_per_m_k": [0.813, 0.701, 0.747], "by_temperature_w_per_m_k": {"100 K": 0.395, "150 K": 0.532, "200 K": 0.633, "250 K": 0.704, "300 K": 0.754, "400 K": 0.815, "500 K": 0.849, "600 K": 0.869}}, "dielectric_response": {"method": "Perturbation theory in r²SCAN+rVV10 by our DFT code, on a shifted 2×2×2 mesh, with the ions' part from the harmonic modes at Γ. One soft mode can dominate that part in a cell.", "known_error": "These weren't themselves checked against measurements. In 356 oxide cells both constants were a median 2% above those of a method in VASP, whose static constant erred by about 25% against measured oxides. That one was 1.6 to 1.8 times too high for five of nine films with much La or Zr, and only 0.4 to 0.6 of the four highest measured constants, those of Nb₂O₅, SrTa₂O₆, LaLuO₃ and a bismuth borate.", "electronic_dielectric_constant": 4.01, "static_dielectric_constant": 15.4, "mean_born_charges_e": {"Al": 2.81, "Hf": 4.78, "In": 3.27, "O": -2.19}}, "run_times": ["r²SCAN+rVV10 relaxation, perturbation theory with a field and Allen–Feldman sums in our DFT code (97 atoms): 625 s on 16 vCPUs (AMD EPYC)."]}